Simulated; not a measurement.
{"formula": "Y4TaN5", "space_group": "I4", "property": "orbital make-up of the electronic states", "method": {"name": "r²SCAN, with Löwdin's projections of the states", "program": "our DFT code", "known_error": "In our tests on 61 crystals, our DFT code and VASP agreed within 0.05 eV on a centre and 1 point on a share nine times in ten, but another choice of orbitals often changes a share by 10 to 60% of itself, and typically moves a centre by 0.1 eV, or by 0.3 for an early metal's d and 0.7 for a metal's p."}, "notes": ["Our DFT code projects the states on free atoms' orbitals, made orthogonal by Löwdin's method, and our own script averages over energy, so counts and shares are approximate.", "A shell's centre is the mean energy of the middle 80% of its filled states, over all its element's atoms, and its marks are the means around their 10% and 90% points. Its count includes its share of the bonds, so a formally empty shell has one too.", "What a shell has below the lowest energy that is counted, as in the 2s bands of N, O and F, is left out, so its count can be short.", "Energies are from the Fermi level, and states are counted down to −12 eV. A shell may have gaps between its marks, so its centre is a mean and needn't be a level. Weight in a distant band can pull a mark far out, and the centre too.", "Densities of states are of both spins, and are converged to about 5%, except beside narrow peaks and in dips. Those at the Fermi level are averaged over about 0.1 eV, so beside a steep edge they take in its tail.", "The rest of the states lies in shells that aren't named, such as most elements' outer s, or in no orbital, as between the atoms. Most metals' empty p shells aren't projected on, so their neighbours' counts and shares take in part of that weight.", "The d shell of Y is wide enough to take in part of the neighbours' states, so its weight in the filled states and at the Fermi level can be too high.", "These states are calculated without spin–orbit coupling, which would split Ta 5d."], "values": {"filled_shells": {"Y 4d": {"electrons_per_atom": 1.6, "centre_eV": -3.95, "lower_mark_eV": -6.0, "upper_mark_eV": -0.6}, "Ta 5d": {"electrons_per_atom": 2.9, "centre_eV": -4.91, "lower_mark_eV": -6.1, "upper_mark_eV": -1.6}, "N 2p": {"electrons_per_atom": 4.1, "centre_eV": -4.42, "lower_mark_eV": -5.9, "upper_mark_eV": -3.2}}, "states_at_the_fermi_level_per_eV_per_atom": 0.22, "mean_states_per_eV_per_atom_in_ranges_from_the_fermi_level": {"−1.5 to 0 eV": 0.13, "−0.3 to 0 eV": 0.2, "0 to 0.3 eV": 0.28, "0 to 1.5 eV": 0.37}, "shares_at_the_fermi_level_percent": {"Y 4d": 56, "Ta 5d": 23, "N 2p": 17, "the rest": 4}, "states_at_the_fermi_level_per_eV_per_atom_of_its_element": {"Y 4d": 0.31, "Ta 5d": 0.52, "N 2p": 0.076}}, "structure": {"cell": {"a": 7.504, "c": 4.861}, "sites": [["Y", "8c", 0.1013, 0.3013, 0], ["Ta", "2a", 0, 0, 0.4609], ["N", "2a", 0, 0, 0.0496], ["N", "8c", 0.0927, 0.2769, 0.4968]], "relaxed_in": "r²SCAN", "starting_structure": "a calculated one from the Alexandria database"}, "ground_state": {"method": "r²SCAN", "program": "our DFT code", "energy_above_hull_meV_per_atom": 63, "magnetic_order": "none"}, "notes_on_the_results": {"notes": ["Within 1.5 eV of the Fermi level the density of states, per eV and atom and averaged over about 0.1 eV, is highest (0.47) at +1.45 eV. Within 1.5 eV of the Fermi level it is lowest (0.022) at the lower end of that range."]}, "run_times": {"this_property": ["Our DFT code, r²SCAN single point with density of states (10 atoms, 9×9×9 k-mesh, 16×16×16 k-mesh for the density of states): 29 s on 16 vCPUs (AMD EPYC)."]}}